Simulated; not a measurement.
{"formula": "V4CrMn5", "space_group": "P4/mmm", "property": "magnetocrystalline anisotropy and orbital moments", "method": {"name": "r²SCAN with spin–orbit coupling, in the projected form, by second variation, summed by tetrahedra", "program": "dft", "known_error": "On 20 ferromagnetic metals in our tests, given their measured structures and orders, it had the measured easy direction for 16 and the anisotropy constant within a factor of two for 10, but another order can reverse its sign. r²SCAN has no unique form for spins that can tilt. On 60 random magnets with small cells, in the DFT code but with smearing, older PAW data and coarser k-meshes, the spin–orbit part in its multicollinear form, which we trust less, differed from the projected form's by a median of 21%, and had the other sign for 6. In the projected form, second variation came within 10% of self-consistent runs for 56 of the 58 of those that had both."}, "notes": ["The anisotropy is for 0 K, and includes the dipolar energy. We haven't tested the orbital moments against measurements.", "The remaining notes are on the crystal's structure and ground state.", "r²SCAN can give a metal moments that are too large, or that the real one lacks, and can choose the wrong order.", "r²SCAN's large moments on V or Mn made several metals' volumes over 5% too large in our tests."], "structure": {"cell": {"a": 2.994, "c": 15.082}, "sites": [["V", "2g", 0, 0, 0.2011], ["V", "2g", 0, 0, 0.4007], ["Cr", "1a", 0, 0, 0], ["Mn", "1d", 0.5, 0.5, 0.5], ["Mn", "2h", 0.5, 0.5, 0.1033], ["Mn", "2h", 0.5, 0.5, 0.3014]], "relaxed_in": "r²SCAN", "starting_structure": "a calculated one from the Open Quantum Materials Database"}, "values": {"anisotropy_constant_MJ_per_m3": 0.068, "anisotropy_energy_meV_per_magnetic_atom": 0.0058, "easy_axis": "c", "direction_is_clear_of_the_k_point_error": true, "spin_magnetisation_T": 0.12, "orbital_moments_μB": {"spins along c": {"V1": -0.024, "V2": -0.025, "Cr": -0.015, "Mn1": 0.009, "Mn2": 0.009, "Mn3": 0.009}, "spins along a": {"V1": -0.023, "V2": -0.025, "Cr": -0.015, "Mn1": 0.01, "Mn2": 0.009, "Mn3": 0.01}}}, "ground_state": {"method": "r²SCAN", "program": "dft", "energy_above_hull_meV_per_atom": null, "magnetic_order": "ferrimagnetic"}, "notes_on_the_results": {"notes": ["In the calculated order, spins are opposed in all of the Mn2–V1 pairs at 2.58 Å and in all of the Mn1–V2 pairs at 2.59 Å. An element's sites are numbered as they come in the structure. The real crystal's pattern can be another.", "Spin–orbit coupling is added to the collinear state by second variation. In r²SCAN the spin moments within atomic spheres are V1 −2.07, V2 −2.07, Cr −2.96, Mn1 2.74, Mn2 3.21, Mn3 2.81 μB. The magnetic atoms are taken to be those of V1, V2, Cr, Mn1, Mn2 and Mn3.", "The easy axis is c. Spins at right angles to it, along a, cost 0.0058 meV per magnetic atom more, so K = 0.068 MJ/m³, to within about 0.008 from the k-points and how they are summed.", "In meV per magnetic atom, the energy along a less that along c is made of +0.0080 from spin–orbit coupling in second variation with smearing, +0.0008 from removing the smearing and −0.0030 from the dipolar fields between the atoms (without a sample's shape). Half the change in each element's spin–orbit energy is V +0.0022, Cr −0.0003, Mn +0.0061. That splits what two elements cause together equally between them, and would add up to the first part if second order were exact.", "Orbital moments are means over a site's atoms, projected on orthogonalised (Löwdin) atomic orbitals, in second variation, and positive where parallel to the atom's spin.", "The anisotropy field 2|K|/M would be 1.38 T and the hardness 2.36, but no field, magnetic hardness or energy product is given as a value where μ₀M is under 0.2 T.", "The dipolar part is summed over the spin density of the run without spin–orbit coupling. It leaves out each atom's field on itself, taking an atom to be all the points that lie nearest to it. With touching spheres as the atoms, it would be −0.0031 meV per magnetic atom, in place of −0.0030.", "In its projected form, r²SCAN sees the spin density only along the direction that is being tested, so a tilt of the spins away from that direction has no exchange field.", "The finest k-mesh has 4,056 points. The directions' energies are summed on it by tetrahedra, which have no smearing but converge more slowly with the k-mesh. The density, the spin and orbital moments and the elements' shares have a Gaussian smearing of 0.1 eV. The PAW data and the cutoff, of 528 eV, are the defaults of the DFT code.", "The remaining notes are on the crystal's structure and ground state.", "The energy above the hull isn't given."]}, "run_times": {"this_property": ["r²SCAN single point (10 atoms, 507 k-points, spin-polarised): 34 s on 4 vCPUs (Intel Xeon).", "NumPy and SciPy, dipolar sum over the spin density: 7 s on 4 vCPUs (Intel Xeon).", "r²SCAN single point with force-theorem magnetic anisotropy, continued from the converged state (10 atoms, 507 k-points, 4,056-point k-mesh for the non-self-consistent bands, spin-polarised): 4.8 min on 4 vCPUs (Intel Xeon).", "Together these used 22 vCPU-minutes."]}}